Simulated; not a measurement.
{"formula": "Y8Mg", "space_group": "Fmmm", "property": "Bader charges", "method": {"name": "r²SCAN, with Bader's analysis of an all-electron density by linearised augmented plane waves (LAPW), on the structure that was relaxed by PAW", "program": "The DFT code, after a first analysis in the DFT code", "known_error": "LAPW is used since a first analysis by PAW showed a very flat density between the atoms. There a small change of the density can create, remove or multiply the electrons outside the atoms, and the DFT code warns that even a small error or strain can change an atom's charge by over 1 e. We give no figure for LAPW's own error, and these values are for one functional, one volume and one k-mesh, and for its default basis. A larger basis can still change or remove a faint maximum."}, "notes": ["Sites are numbered by element in the order of the structure's list, and are given only where an element's atoms differ by 0.05 e or more.", "A Bader charge is not an oxidation state: in a salt it's usually smaller, and in an alloy it also counts how the atoms share the space.", "Our own script averages the atoms' charges, and gives any maximum of the density on a bond between two like atoms of a non-metal or metalloid to those atoms.", "Electrons between the atoms, as in an electride, count as an atom's unless the density has a maximum there.", "The remaining notes are on the crystal's structure and ground state.", "r²SCAN can give a metal moments that are too large, or that the real one lacks, and can choose the wrong order."], "values": {"mean_charges_e": {"Y": 0.2, "Mg": -0.84}, "charges_of_unlike_sites_e": {"Y1": 0.19, "Y2": -0.17, "Y3": 0.39}, "mean_basin_volumes_Å3": {"Y": 31.5, "Mg": 34.3}, "electrons_outside_the_atoms_per_formula_unit": 0.78}, "structure": {"cell": {"a": 5.146, "b": 14.624, "c": 15.595}, "sites": [["Y", "8h", 0, 0.3335, 0], ["Y", "8i", 0, 0, 0.3313], ["Y", "16m", 0, 0.1682, 0.165], ["Mg", "4a", 0, 0, 0]], "relaxed_in": "r²SCAN", "starting_structure": "a calculated one from the Alexandria database"}, "ground_state": {"method": "r²SCAN", "program": "dft", "energy_above_hull_meV_per_atom": 75, "magnetic_order": "ferrimagnetic"}, "notes_on_the_results": {"notes": ["The density has maxima away from the nuclei, whose 0.78 electrons per formula unit belong to no atom.", "Those maxima are faint: on the way to a nearby nucleus the density falls by at most 0.87%. The charges of a formula unit's atoms add up to the electrons outside the atoms, and so depend on them too.", "Without the faint maxima, the charge of one of Y's sites would be about 0.14 e lower, by a rough estimate that shares each maximum equally among its nearest atoms.", "No other run in this record confirms LAPW's figures.", "The LAPW run was spin-polarised, and its cell of 9 atoms ended with an absolute magnetisation of 5.74 μB, for the first analysis's 5.74.", "The basins leave out 3% of the cell, where the density is under 0.001 electrons per bohr³ or belongs to no atom.", "The remaining notes are on the crystal's structure and ground state.", "The crystal's relaxation began in space group I4/mmm with 9 atoms in the primitive cell, and didn't keep that symmetry."]}, "run_times": {"this_property": ["r²SCAN single point with Bader charges (9 atoms, 320 k-points, spin-polarised): 51 s on 16 vCPUs (AMD EPYC).", "r²SCAN all-electron LAPW single point with Bader charges (9 atoms, 320 k-points, spin-polarised): 5.9 min on 4 vCPUs (Intel Xeon).", "Together these used 37 vCPU-minutes."]}}